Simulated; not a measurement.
{"material": "amorphous Nb₀.₆Hf₀.₄O₂.₃ on GaN", "family": "amorphous insulators on GaN and silicon carbide", "design": {"channel": "GaN", "host": "Nb", "guest": "Hf", "share": 0.4, "nitrogen": 0}, "what": "one periodic stack of amorphous Nb₀.₆Hf₀.₄O₂.₃ and GaN(0001), with two interfaces", "formula": "Ga120Hf12Nb18H18N120O78", "method": "Quenched from the melt with the learned potential PET-MAD, and partly relaxed in r²SCAN with the channel's inner planes held. The barriers use this stack's line-up, HSE06 edges for the channel, and dielectric-dependent PBE0 edges for the vibrating glass. The channel is two mirrored halves, whose backs are capped with hydrogen and face each other across a gap.", "check_against_measurements": {"summary": "Barriers for holes were compared with 18 photoemission values from three groups, mostly of simple oxides on GaN. A change of insulator within one group's values was 0.63 eV off, against 1.03 eV for predicting no change, but among the metal oxides alone it was hardly better than predicting no change. Barriers for electrons failed the same check (1.6 eV off, no better than no change), and oxynitrides, the interface's own dipole and the other properties are unchecked.", "properties": {"barrier for holes": {"bar": "missed, with an error in a change of 0.63 eV, where 0.5 was allowed and predicting no change gives 1.03", "least_change_taken_as_resolved": "0.65 eV"}}, "failed": {"barrier for electrons": "an error in a change of 1.63 eV, against a bar of 0.50 and 1.60 for predicting no change"}}, "known_limit": "Against 12 measured cases on GaN and SiC, ten of this method's conduction edges were within about 0.8 eV, as often high as low. MgO's was about 3 eV too low, and that of an oxide of Al and Ti 1.5 eV too high. So a change in the barrier for electrons between insulators was no better than predicting none.", "caveats": ["By our own rule, a cell is partly crystallised if its cations' strongest Bragg peak is over half a perfect crystal's. Glassy ones have 0.15 to 0.4 of it, and some lie between.", "The hybrid's gaps of these glasses can miss those of real films by about 2 eV either way. Silica's is 9.9 eV against a measured 8.9 (Afanas'ev and Stesmans, 2000), and MgO's barriers on GaN are 2.3 eV for holes and 0.1 for electrons, against a measured 1.2 and 2.8 (Supardan and colleagues, 2019)."], "quench_ps": 13.8, "partly_crystallised": false, "strongest_bragg_peak_of_the_cations": 0.326, "barriers_ev": {"electrons": 0.481, "holes": 1.574}, "r2scan_gap_at_one_k_point_ev": 2.026, "largest_force_left_ev_angstrom": 0.529, "structure_from_learned_potential": {"lattice_angstrom": [[9.567, 5.524, 0.0], [-9.567, 5.524, 0.0], [0.0, 0.0, 47.725]], "sites_fractional": [["Ga", 0.9937, 0.4953, 0.588], ["Ga", 0.1667, 0.8339, 0.5868], ["Ga", 0.994, 0.9998, 0.5877], ["Ga", 0.1632, 0.334, 0.5897], ["Ga", 0.3302, 0.6651, 0.5862], ["Ga", 0.3313, 0.1668, 0.5895], ["Ga", 0.496, 0.4998, 0.5884], ["Ga", 0.6635, 0.8341, 0.5879], ["Ga", 0.4961, 0.0002, 0.5881], ["Ga", 0.6618, 0.335, 0.588], ["Ga", 0.8314, 0.6661, 0.5863], ["Ga", 0.8307, 0.1637, 0.5905], ["N", 0.1608, 0.6623, 0.5747], ["N", 0.3325, 0.0021, 0.5743], ["N", 0.1632, 0.1663, 0.5758], ["N", 0.3294, 0.4979, 0.5744], ["N", 0.4979, 0.834, 0.5737], ["N", 0.4968, 0.3334, 0.5741], ["N", 0.6643, 0.6676, 0.5751], ["N", 0.8287, 0.9997, 0.5744], ["N", 0.6658, 0.1683, 0.5763], ["N", 0.8301, 0.4986, 0.574], ["N", 0.9975, 0.8345, 0.5739], ["N", 0.9945, 0.3301, 0.5748], ["Ga", 0.1655, 0.6657, 0.5335], ["Ga", 0.3338, 0.0011, 0.5337], ["Ga", 0.1667, 0.167, 0.5344], ["Ga", 0.3326, 0.499, 0.5337], ["Ga", 0.5002, 0.8339, 0.5333], ["Ga", 0.4995, 0.3332, 0.5338], ["Ga", 0.6659, 0.6667, 0.5338], ["Ga", 0.8328, 0.0004, 0.5337], ["Ga", 0.6673, 0.1671, 0.5345], ["Ga", 0.833, 0.4994, 0.5334], ["Ga", 0.9998, 0.8339, 0.5334], ["Ga", 0.9992, 0.3324, 0.5342], ["N", 0.0, 0.5, 0.5201], ["N", 0.1667, 0.8333, 0.5201], ["N", 0.0, 0.0, 0.5201], ["N", 0.1667, 0.3333, 0.5201], ["N", 0.3333, 0.6667, 0.5201], ["N", 0.3333, 0.1667, 0.5201], ["N", 0.5, 0.5, 0.5201], ["N", 0.6667, 0.8333, 0.5201], ["N", 0.5, 0.0, 0.5201], ["N", 0.6667, 0.3333, 0.5201], ["N", 0.8333, 0.6667, 0.5201], ["N", 0.8333, 0.1667, 0.5201], ["Ga", 0.0, 0.5, 0.4791], ["Ga", 0.1667, 0.8333, 0.4791], ["Ga", 0.0, 0.0, 0.4791], ["Ga", 0.1667, 0.3333, 0.4791], ["Ga", 0.3333, 0.6667, 0.4791], ["Ga", 0.3333, 0.1667, 0.4791], ["Ga", 0.5, 0.5, 0.4791], ["Ga", 0.6667, 0.8333, 0.4791], ["Ga", 0.5, 0.0, 0.4791], ["Ga", 0.6667, 0.3333, 0.4791], ["Ga", 0.8333, 0.6667, 0.4791], ["Ga", 0.8333, 0.1667, 0.4791], ["N", 0.1667, 0.6667, 0.4657], ["N", 0.3333, 1.0, 0.4657], ["N", 0.1667, 0.1667, 0.4657], ["N", 0.3333, 0.5, 0.4657], ["N", 0.5, 0.8333, 0.4657], ["N", 0.5, 0.3333, 0.4657], ["N", 0.6667, 0.6667, 0.4657], ["N", 0.8333, 1.0, 0.4657], ["N", 0.6667, 0.1667, 0.4657], ["N", 0.8333, 0.5, 0.4657], ["N", 0.0, 0.8333, 0.4657], ["N", 1.0, 0.3333, 0.4657], ["Ga", 0.1667, 0.6667, 0.4246], ["Ga", 0.3333, 1.0, 0.4246], ["Ga", 0.1667, 0.1667, 0.4246], ["Ga", 0.3333, 0.5, 0.4246], ["Ga", 0.5, 0.8333, 0.4246], ["Ga", 0.5, 0.3333, 0.4246], ["Ga", 0.6667, 0.6667, 0.4246], ["Ga", 0.8333, 1.0, 0.4246], ["Ga", 0.6667, 0.1667, 0.4246], ["Ga", 0.8333, 0.5, 0.4246], ["Ga", 0.0, 0.8333, 0.4246], ["Ga", 1.0, 0.3333, 0.4246], ["N", 0.0, 0.5, 0.4112], ["N", 0.1667, 0.8333, 0.4112], ["N", 0.0, 0.0, 0.4112], ["N", 0.1667, 0.3333, 0.4112], ["N", 0.3333, 0.6667, 0.4112], ["N", 0.3333, 0.1667, 0.4112], ["N", 0.5, 0.5, 0.4112], ["N", 0.6667, 0.8333, 0.4112], ["N", 0.5, 0.0, 0.4112], ["N", 0.6667, 0.3333, 0.4112], ["N", 0.8333, 0.6667, 0.4112], ["N", 0.8333, 0.1667, 0.4112], ["Ga", 0.0, 0.5, 0.3702], ["Ga", 0.1667, 0.8333, 0.3702], ["Ga", 0.0, 0.0, 0.3702], ["Ga", 0.1667, 0.3333, 0.3702], ["Ga", 0.3333, 0.6667, 0.3702], ["Ga", 0.3333, 0.1667, 0.3702], ["Ga", 0.5, 0.5, 0.3702], ["Ga", 0.6667, 0.8333, 0.3702], ["Ga", 0.5, 0.0, 0.3702], ["Ga", 0.6667, 0.3333, 0.3702], ["Ga", 0.8333, 0.6667, 0.3702], ["Ga", 0.8333, 0.1667, 0.3702], ["N", 0.1667, 0.6667, 0.3568], ["N", 0.3333, 1.0, 0.3568], ["N", 0.1667, 0.1667, 0.3568], ["N", 0.3333, 0.5, 0.3568], ["N", 0.5, 0.8333, 0.3568], ["N", 0.5, 0.3333, 0.3568], ["N", 0.6667, 0.6667, 0.3568], ["N", 0.8333, 1.0, 0.3568], ["N", 0.6667, 0.1667, 0.3568], ["N", 0.8333, 0.5, 0.3568], ["N", 0.0, 0.8333, 0.3568], ["N", 1.0, 0.3333, 0.3568], ["H", 0.3333, 1.0, 0.3354], ["H", 0.1667, 0.1667, 0.3354], ["H", 0.3333, 0.5, 0.3354], ["H", 0.5, 0.8333, 0.3354], ["H", 0.6667, 0.6667, 0.3354], ["H", 0.6667, 0.1667, 0.3354], ["H", 0.8333, 0.5, 0.3354], ["H", 0.0, 0.8333, 0.3354], ["H", 1.0, 0.3333, 0.3354], ["Ga", 0.0038, 0.5038, 0.0007], ["Ga", 0.1718, 0.8378, 0.9988], ["Ga", 0.005, 0.0046, 0.9999], ["Ga", 0.171, 0.3358, 0.0017], ["Ga", 0.3352, 0.6743, 0.9987], ["Ga", 0.3383, 0.1703, 0.0033], ["Ga", 0.5016, 0.4985, 0.0007], ["Ga", 0.6634, 0.8307, 0.9986], ["Ga", 0.509, 0.0023, 0.9983], ["Ga", 0.6684, 0.333, 0.9999], ["Ga", 0.8306, 0.6701, 0.9975], ["Ga", 0.841, 0.1726, 0.0005], ["N", 0.1674, 0.6714, 0.0133], ["N", 0.3407, 0.0012, 0.0129], ["N", 0.1696, 0.1691, 0.0149], ["N", 0.3374, 0.5065, 0.0126], ["N", 0.5033, 0.8365, 0.0137], ["N", 0.5055, 0.3356, 0.0149], ["N", 0.6667, 0.6677, 0.0135], ["N", 0.8341, 0.9997, 0.0116], ["N", 0.6722, 0.1694, 0.0134], ["N", 0.8344, 0.5038, 0.0115], ["N", 0.0009, 0.8341, 0.0119], ["N", 0.0044, 0.3377, 0.0146], ["Ga", 0.1673, 0.6677, 0.0541], ["Ga", 0.3348, 0.9991, 0.0541], ["Ga", 0.1666, 0.1668, 0.0552], ["Ga", 0.3344, 0.5018, 0.054], ["Ga", 0.5007, 0.8339, 0.054], ["Ga", 0.5013, 0.3342, 0.0551], ["Ga", 0.6671, 0.6672, 0.054], ["Ga", 0.8329, 0.9994, 0.0536], ["Ga", 0.6668, 0.1666, 0.0541], ["Ga", 0.8333, 0.5009, 0.0536], ["Ga", 1.0, 0.8328, 0.0535], ["Ga", 0.0003, 0.3338, 0.0549], ["N", 0.0, 0.5, 0.0678], ["N", 0.1667, 0.8333, 0.0678], ["N", 0.0, 0.0, 0.0678], ["N", 0.1667, 0.3333, 0.0678], ["N", 0.3333, 0.6667, 0.0678], ["N", 0.3333, 0.1667, 0.0678], ["N", 0.5, 0.5, 0.0678], ["N", 0.6667, 0.8333, 0.0678], ["N", 0.5, 0.0, 0.0678], ["N", 0.6667, 0.3333, 0.0678], ["N", 0.8333, 0.6667, 0.0678], ["N", 0.8333, 0.1667, 0.0678], ["Ga", 0.0, 0.5, 0.1088], ["Ga", 0.1667, 0.8333, 0.1088], ["Ga", 0.0, 0.0, 0.1088], ["Ga", 0.1667, 0.3333, 0.1088], ["Ga", 0.3333, 0.6667, 0.1088], ["Ga", 0.3333, 0.1667, 0.1088], ["Ga", 0.5, 0.5, 0.1088], ["Ga", 0.6667, 0.8333, 0.1088], ["Ga", 0.5, 0.0, 0.1088], ["Ga", 0.6667, 0.3333, 0.1088], ["Ga", 0.8333, 0.6667, 0.1088], ["Ga", 0.8333, 0.1667, 0.1088], ["N", 0.1667, 0.6667, 0.1223], ["N", 0.3333, 1.0, 0.1223], ["N", 0.1667, 0.1667, 0.1223], ["N", 0.3333, 0.5, 0.1223], ["N", 0.5, 0.8333, 0.1223], ["N", 0.5, 0.3333, 0.1223], ["N", 0.6667, 0.6667, 0.1223], ["N", 0.8333, 1.0, 0.1223], ["N", 0.6667, 0.1667, 0.1223], ["N", 0.8333, 0.5, 0.1223], ["N", 0.0, 0.8333, 0.1223], ["N", 1.0, 0.3333, 0.1223], ["Ga", 0.1667, 0.6667, 0.1633], ["Ga", 0.3333, 1.0, 0.1633], ["Ga", 0.1667, 0.1667, 0.1633], ["Ga", 0.3333, 0.5, 0.1633], ["Ga", 0.5, 0.8333, 0.1633], ["Ga", 0.5, 0.3333, 0.1633], ["Ga", 0.6667, 0.6667, 0.1633], ["Ga", 0.8333, 1.0, 0.1633], ["Ga", 0.6667, 0.1667, 0.1633], ["Ga", 0.8333, 0.5, 0.1633], ["Ga", 0.0, 0.8333, 0.1633], ["Ga", 1.0, 0.3333, 0.1633], ["N", 0.0, 0.5, 0.1767], ["N", 0.1667, 0.8333, 0.1767], ["N", 0.0, 0.0, 0.1767], ["N", 0.1667, 0.3333, 0.1767], ["N", 0.3333, 0.6667, 0.1767], ["N", 0.3333, 0.1667, 0.1767], ["N", 0.5, 0.5, 0.1767], ["N", 0.6667, 0.8333, 0.1767], ["N", 0.5, 0.0, 0.1767], ["N", 0.6667, 0.3333, 0.1767], ["N", 0.8333, 0.6667, 0.1767], ["N", 0.8333, 0.1667, 0.1767], ["Ga", 0.0, 0.5, 0.2177], ["Ga", 0.1667, 0.8333, 0.2177], ["Ga", 0.0, 0.0, 0.2177], ["Ga", 0.1667, 0.3333, 0.2177], ["Ga", 0.3333, 0.6667, 0.2177], ["Ga", 0.3333, 0.1667, 0.2177], ["Ga", 0.5, 0.5, 0.2177], ["Ga", 0.6667, 0.8333, 0.2177], ["Ga", 0.5, 0.0, 0.2177], ["Ga", 0.6667, 0.3333, 0.2177], ["Ga", 0.8333, 0.6667, 0.2177], ["Ga", 0.8333, 0.1667, 0.2177], ["N", 0.1667, 0.6667, 0.2311], ["N", 0.3333, 1.0, 0.2311], ["N", 0.1667, 0.1667, 0.2311], ["N", 0.3333, 0.5, 0.2311], ["N", 0.5, 0.8333, 0.2311], ["N", 0.5, 0.3333, 0.2311], ["N", 0.6667, 0.6667, 0.2311], ["N", 0.8333, 1.0, 0.2311], ["N", 0.6667, 0.1667, 0.2311], ["N", 0.8333, 0.5, 0.2311], ["N", 0.0, 0.8333, 0.2311], ["N", 1.0, 0.3333, 0.2311], ["H", 0.3333, 1.0, 0.2525], ["H", 0.1667, 0.1667, 0.2525], ["H", 0.3333, 0.5, 0.2525], ["H", 0.5, 0.8333, 0.2525], ["H", 0.6667, 0.6667, 0.2525], ["H", 0.6667, 0.1667, 0.2525], ["H", 0.8333, 0.5, 0.2525], ["H", 0.0, 0.8333, 0.2525], ["H", 1.0, 0.3333, 0.2525], ["O", 0.1638, 0.3394, 0.9633], ["O", 0.1419, 0.2112, 0.8531], ["Nb", 0.8162, 0.1002, 0.8243], ["O", 0.2848, 0.136, 0.7393], ["O", 0.6562, 0.9441, 0.746], ["O", 0.5985, 0.228, 0.9116], ["O", 0.1845, 0.889, 0.9607], ["O", 0.8696, 0.2094, 0.962], ["Nb", 0.5088, 0.3187, 0.938], ["O", 0.6652, 0.453, 0.6764], ["O", 0.8808, 0.8724, 0.6777], ["O", 0.6415, 0.7074, 0.7862], ["O", 0.3844, 0.8912, 0.6805], ["Nb", 0.3088, 0.9832, 0.7007], ["O", 0.2922, 0.217, 0.8038], ["O", 0.5975, 0.7056, 0.7228], ["O", 0.4957, 0.9848, 0.6267], ["O", 0.733, 0.1179, 0.7905], ["O", 0.3467, 0.1853, 0.9648], ["O", 0.56, 0.0109, 0.9603], ["O", 0.8689, 0.8846, 0.861], ["O", 0.1153, 0.9629, 0.8503], ["O", 0.6486, 0.3012, 0.9607], ["Nb", 0.7061, 0.8023, 0.7511], ["Hf", 0.0244, 0.3182, 0.8762], ["O", 0.468, 0.0944, 0.7805], ["O", 0.8854, 0.8561, 0.7405], ["O", 0.8524, 0.3848, 0.6782], ["O", 0.7202, 0.7796, 0.9049], ["O", 0.1668, 0.864, 0.7274], ["Nb", 0.3385, 0.2849, 0.843], ["O", 0.8975, 0.3052, 0.911], ["O", 0.3872, 0.1646, 0.8576], ["Hf", 0.3501, 0.567, 0.8851], ["O", 0.9102, 0.2799, 0.8387], ["O", 0.5712, 0.3956, 0.7315], ["O", 0.3347, 0.7283, 0.9628], ["O", 0.8439, 0.1488, 0.6293], ["O", 0.1419, 0.3467, 0.627], ["Hf", 0.4765, 0.348, 0.6497], ["O", 0.1608, 0.8414, 0.6244], ["O", 0.6008, 0.4784, 0.9154], ["O", 0.3825, 0.3953, 0.6832], ["O", 0.0824, 0.9596, 0.9072], ["Nb", 0.6824, 0.8913, 0.8779], ["O", 0.5969, 0.6874, 0.8518], ["Nb", 0.9816, 0.8912, 0.8234], ["O", 0.455, 0.6259, 0.9241], ["Nb", 0.6444, 0.6243, 0.822], ["O", 0.3817, 0.9302, 0.9114], ["O", 0.8723, 0.6008, 0.726], ["O", 0.448, 0.6969, 0.6771], ["O", 0.9518, 0.4615, 0.6274], ["O", 0.1445, 0.9387, 0.6796], ["O", 0.6618, 0.367, 0.6272], ["Hf", 0.0139, 0.8392, 0.6456], ["O", 0.6747, 0.99, 0.9133], ["O", 0.9571, 0.9685, 0.6265], ["O", 0.8657, 0.0897, 0.8715], ["O", 0.9292, 0.0245, 0.8106], ["Hf", 0.279, 0.0766, 0.7785], ["O", 0.5747, 0.0646, 0.8674], ["O", 0.0706, 0.1982, 0.9035], ["O", 0.6678, 0.9357, 0.8375], ["O", 0.8533, 0.6603, 0.6252], ["O", 0.0225, 0.5014, 0.9619], ["Nb", 0.4558, 0.0845, 0.8882], ["O", 0.4092, 0.1762, 0.6903], ["Hf", 0.7489, 0.4179, 0.712], ["O", 0.3506, 0.1889, 0.6272], ["O", 0.3512, 0.179, 0.9155], ["Hf", 0.9773, 0.793, 0.7098], ["Hf", 0.5042, 0.842, 0.7103], ["O", 0.8416, 0.693, 0.8219], ["Nb", 0.0514, 0.3791, 0.9412], ["O", 0.131, 0.4558, 0.6827], ["Hf", 0.3078, 0.5294, 0.6999], ["Nb", 0.8303, 0.994, 0.6577], ["Nb", 0.488, 0.8329, 0.6451], ["Hf", 0.4747, 0.8247, 0.9344], ["O", 0.1845, 0.4906, 0.8601], ["O", 0.5148, 0.4705, 0.9626], ["O", 0.473, 0.9998, 0.7287], ["Nb", 0.1858, 0.0329, 0.9418], ["O", 0.049, 0.0405, 0.9619], ["O", 0.6558, 0.8502, 0.6275], ["O", 0.3403, 0.6849, 0.7258], ["O", 0.3915, 0.4237, 0.8706], ["O", 0.3536, 0.6915, 0.6244], ["Hf", 0.0027, 0.3315, 0.6532], ["Nb", 0.8235, 0.4992, 0.6501], ["O", 0.1033, 0.9143, 0.7932], ["O", 0.3086, 0.4066, 0.733], ["Nb", 0.3918, 0.3114, 0.7189], ["O", 0.622, 0.7918, 0.9603], ["O", 0.951, 0.1529, 0.6762], ["Nb", 0.6447, 0.6533, 0.9357], ["O", 0.4832, 0.7833, 0.8848], ["O", 0.7928, 0.6792, 0.9596], ["O", 0.7197, 0.2603, 0.7401], ["O", 0.4948, 0.4961, 0.6264], ["Hf", 0.7153, 0.164, 0.9346], ["O", 0.5235, 0.4363, 0.8229], ["Nb", 0.0298, 0.045, 0.8791], ["O", 0.9479, 0.6699, 0.6733], ["O", 0.175, 0.4771, 0.9116], ["O", 0.6593, 0.9477, 0.677], ["Nb", 0.6119, 0.0984, 0.7589]]}, "structure_after_r2scan": {"lattice_angstrom": [[9.567, 5.524, 0.0], [-9.567, 5.524, 0.0], [0.0, 0.0, 47.725]], "sites_fractional": [["Ga", 0.9947, 0.4966, 0.5883], ["Ga", 0.1675, 0.8361, 0.5874], ["Ga", 0.995, 0.0004, 0.5882], ["Ga", 0.1647, 0.3357, 0.5898], ["Ga", 0.3323, 0.6676, 0.5869], ["Ga", 0.3327, 0.1688, 0.5897], ["Ga", 0.4977, 0.5016, 0.5885], ["Ga", 0.6651, 0.8362, 0.5883], ["Ga", 0.4979, 0.0023, 0.5882], ["Ga", 0.6633, 0.3369, 0.5885], ["Ga", 0.8332, 0.6675, 0.5869], ["Ga", 0.8325, 0.1653, 0.5906], ["N", 0.1624, 0.6645, 0.5753], ["N", 0.3335, 0.0035, 0.5746], ["N", 0.1639, 0.1673, 0.5761], ["N", 0.3311, 0.5003, 0.5747], ["N", 0.4998, 0.8361, 0.574], ["N", 0.4985, 0.3352, 0.5743], ["N", 0.6664, 0.6698, 0.5754], ["N", 0.8304, 0.0013, 0.5747], ["N", 0.6676, 0.1703, 0.5765], ["N", 0.8314, 0.5002, 0.5744], ["N", 0.9986, 0.8357, 0.5742], ["N", 0.9959, 0.3318, 0.5751], ["Ga", 0.1657, 0.666, 0.5338], ["Ga", 0.3338, 0.0012, 0.5338], ["Ga", 0.1666, 0.167, 0.5345], ["Ga", 0.3328, 0.4994, 0.5339], ["Ga", 0.5004, 0.8341, 0.5334], ["Ga", 0.4997, 0.3334, 0.5338], ["Ga", 0.6663, 0.6671, 0.534], ["Ga", 0.833, 0.0005, 0.5339], ["Ga", 0.6675, 0.1675, 0.5345], ["Ga", 0.833, 0.4997, 0.5335], ["Ga", 0.9998, 0.834, 0.5335], ["Ga", 0.9994, 0.3327, 0.5342], ["N", 0.0, 0.5, 0.5201], ["N", 0.1667, 0.8333, 0.5201], ["N", 0.0, 0.0, 0.5201], ["N", 0.1667, 0.3333, 0.5201], ["N", 0.3333, 0.6667, 0.5201], ["N", 0.3333, 0.1667, 0.5201], ["N", 0.5, 0.5, 0.5201], ["N", 0.6667, 0.8333, 0.5201], ["N", 0.5, 0.0, 0.5201], ["N", 0.6667, 0.3333, 0.5201], ["N", 0.8333, 0.6667, 0.5201], ["N", 0.8333, 0.1667, 0.5201], ["Ga", 0.0, 0.5, 0.4791], ["Ga", 0.1667, 0.8333, 0.4791], ["Ga", 0.0, 0.0, 0.4791], ["Ga", 0.1667, 0.3333, 0.4791], ["Ga", 0.3333, 0.6667, 0.4791], ["Ga", 0.3333, 0.1667, 0.4791], ["Ga", 0.5, 0.5, 0.4791], ["Ga", 0.6667, 0.8333, 0.4791], ["Ga", 0.5, 0.0, 0.4791], ["Ga", 0.6667, 0.3333, 0.4791], ["Ga", 0.8333, 0.6667, 0.4791], ["Ga", 0.8333, 0.1667, 0.4791], ["N", 0.1667, 0.6667, 0.4657], ["N", 0.3333, 1.0, 0.4657], ["N", 0.1667, 0.1667, 0.4657], ["N", 0.3333, 0.5, 0.4657], ["N", 0.5, 0.8333, 0.4657], ["N", 0.5, 0.3333, 0.4657], ["N", 0.6667, 0.6667, 0.4657], ["N", 0.8333, 1.0, 0.4657], ["N", 0.6667, 0.1667, 0.4657], ["N", 0.8333, 0.5, 0.4657], ["N", 0.0, 0.8333, 0.4657], ["N", 1.0, 0.3333, 0.4657], ["Ga", 0.1667, 0.6667, 0.4246], ["Ga", 0.3333, 1.0, 0.4246], ["Ga", 0.1667, 0.1667, 0.4246], ["Ga", 0.3333, 0.5, 0.4246], ["Ga", 0.5, 0.8333, 0.4246], ["Ga", 0.5, 0.3333, 0.4246], ["Ga", 0.6667, 0.6667, 0.4246], ["Ga", 0.8333, 1.0, 0.4246], ["Ga", 0.6667, 0.1667, 0.4246], ["Ga", 0.8333, 0.5, 0.4246], ["Ga", 0.0, 0.8333, 0.4246], ["Ga", 1.0, 0.3333, 0.4246], ["N", 0.0, 0.5, 0.4112], ["N", 0.1667, 0.8333, 0.4112], ["N", 0.0, 0.0, 0.4112], ["N", 0.1667, 0.3333, 0.4112], ["N", 0.3333, 0.6667, 0.4112], ["N", 0.3333, 0.1667, 0.4112], ["N", 0.5, 0.5, 0.4112], ["N", 0.6667, 0.8333, 0.4112], ["N", 0.5, 0.0, 0.4112], ["N", 0.6667, 0.3333, 0.4112], ["N", 0.8333, 0.6667, 0.4112], ["N", 0.8333, 0.1667, 0.4112], ["Ga", 0.0, 0.5, 0.3702], ["Ga", 0.1667, 0.8333, 0.3702], ["Ga", 0.0, 0.0, 0.3702], ["Ga", 0.1667, 0.3333, 0.3702], ["Ga", 0.3333, 0.6667, 0.3702], ["Ga", 0.3333, 0.1667, 0.3702], ["Ga", 0.5, 0.5, 0.3702], ["Ga", 0.6667, 0.8333, 0.3702], ["Ga", 0.5, 0.0, 0.3702], ["Ga", 0.6667, 0.3333, 0.3702], ["Ga", 0.8333, 0.6667, 0.3702], ["Ga", 0.8333, 0.1667, 0.3702], ["N", 0.1667, 0.6667, 0.3568], ["N", 0.3333, 1.0, 0.3568], ["N", 0.1667, 0.1667, 0.3568], ["N", 0.3333, 0.5, 0.3568], ["N", 0.5, 0.8333, 0.3568], ["N", 0.5, 0.3333, 0.3568], ["N", 0.6667, 0.6667, 0.3568], ["N", 0.8333, 1.0, 0.3568], ["N", 0.6667, 0.1667, 0.3568], ["N", 0.8333, 0.5, 0.3568], ["N", 0.0, 0.8333, 0.3568], ["N", 1.0, 0.3333, 0.3568], ["H", 0.3333, 1.0, 0.3354], ["H", 0.1667, 0.1667, 0.3354], ["H", 0.3333, 0.5, 0.3354], ["H", 0.5, 0.8333, 0.3354], ["H", 0.6667, 0.6667, 0.3354], ["H", 0.6667, 0.1667, 0.3354], ["H", 0.8333, 0.5, 0.3354], ["H", 0.0, 0.8333, 0.3354], ["H", 1.0, 0.3333, 0.3354], ["Ga", 0.0039, 0.5007, 0.9999], ["Ga", 0.1711, 0.8359, 0.9981], ["Ga", 0.0037, 0.0014, 0.9996], ["Ga", 0.1692, 0.3328, 0.0012], ["Ga", 0.3343, 0.6717, 0.998], ["Ga", 0.3362, 0.1674, 0.0022], ["Ga", 0.5006, 0.4946, 0.001], ["Ga", 0.6621, 0.8266, 0.9986], ["Ga", 0.5088, 0.9993, 0.9974], ["Ga", 0.6675, 0.3294, 0.0004], ["Ga", 0.8307, 0.6664, 0.9983], ["Ga", 0.8403, 0.1698, 0.0005], ["N", 0.1672, 0.6695, 0.0127], ["N", 0.3402, 0.9994, 0.0121], ["N", 0.1684, 0.1661, 0.0144], ["N", 0.3364, 0.5037, 0.0122], ["N", 0.5022, 0.8337, 0.0133], ["N", 0.5035, 0.3309, 0.0148], ["N", 0.6657, 0.6643, 0.0136], ["N", 0.8332, 0.9964, 0.0115], ["N", 0.671, 0.1654, 0.0133], ["N", 0.8346, 0.5001, 0.0117], ["N", 0.0013, 0.832, 0.0118], ["N", 0.0039, 0.3355, 0.0145], ["Ga", 0.1671, 0.6675, 0.0538], ["Ga", 0.3348, 0.9992, 0.0537], ["Ga", 0.1666, 0.1666, 0.0549], ["Ga", 0.334, 0.5015, 0.0538], ["Ga", 0.5004, 0.8337, 0.0538], ["Ga", 0.5007, 0.3332, 0.0551], ["Ga", 0.6668, 0.6669, 0.0542], ["Ga", 0.8328, 0.999, 0.0536], ["Ga", 0.6665, 0.1658, 0.0541], ["Ga", 0.8336, 0.5003, 0.0536], ["Ga", 0.0003, 0.8328, 0.0535], ["Ga", 0.0004, 0.3339, 0.0548], ["N", 0.0, 0.5, 0.0678], ["N", 0.1667, 0.8333, 0.0678], ["N", 0.0, 0.0, 0.0678], ["N", 0.1667, 0.3333, 0.0678], ["N", 0.3333, 0.6667, 0.0678], ["N", 0.3333, 0.1667, 0.0678], ["N", 0.5, 0.5, 0.0678], ["N", 0.6667, 0.8333, 0.0678], ["N", 0.5, 0.0, 0.0678], ["N", 0.6667, 0.3333, 0.0678], ["N", 0.8333, 0.6667, 0.0678], ["N", 0.8333, 0.1667, 0.0678], ["Ga", 0.0, 0.5, 0.1088], ["Ga", 0.1667, 0.8333, 0.1088], ["Ga", 0.0, 0.0, 0.1088], ["Ga", 0.1667, 0.3333, 0.1088], ["Ga", 0.3333, 0.6667, 0.1088], ["Ga", 0.3333, 0.1667, 0.1088], ["Ga", 0.5, 0.5, 0.1088], ["Ga", 0.6667, 0.8333, 0.1088], ["Ga", 0.5, 0.0, 0.1088], ["Ga", 0.6667, 0.3333, 0.1088], ["Ga", 0.8333, 0.6667, 0.1088], ["Ga", 0.8333, 0.1667, 0.1088], ["N", 0.1667, 0.6667, 0.1223], ["N", 0.3333, 1.0, 0.1223], ["N", 0.1667, 0.1667, 0.1223], ["N", 0.3333, 0.5, 0.1223], ["N", 0.5, 0.8333, 0.1223], ["N", 0.5, 0.3333, 0.1223], ["N", 0.6667, 0.6667, 0.1223], ["N", 0.8333, 1.0, 0.1223], ["N", 0.6667, 0.1667, 0.1223], ["N", 0.8333, 0.5, 0.1223], ["N", 0.0, 0.8333, 0.1223], ["N", 1.0, 0.3333, 0.1223], ["Ga", 0.1667, 0.6667, 0.1633], ["Ga", 0.3333, 1.0, 0.1633], ["Ga", 0.1667, 0.1667, 0.1633], ["Ga", 0.3333, 0.5, 0.1633], ["Ga", 0.5, 0.8333, 0.1633], ["Ga", 0.5, 0.3333, 0.1633], ["Ga", 0.6667, 0.6667, 0.1633], ["Ga", 0.8333, 1.0, 0.1633], ["Ga", 0.6667, 0.1667, 0.1633], ["Ga", 0.8333, 0.5, 0.1633], ["Ga", 0.0, 0.8333, 0.1633], ["Ga", 1.0, 0.3333, 0.1633], ["N", 0.0, 0.5, 0.1767], ["N", 0.1667, 0.8333, 0.1767], ["N", 0.0, 0.0, 0.1767], ["N", 0.1667, 0.3333, 0.1767], ["N", 0.3333, 0.6667, 0.1767], ["N", 0.3333, 0.1667, 0.1767], ["N", 0.5, 0.5, 0.1767], ["N", 0.6667, 0.8333, 0.1767], ["N", 0.5, 0.0, 0.1767], ["N", 0.6667, 0.3333, 0.1767], ["N", 0.8333, 0.6667, 0.1767], ["N", 0.8333, 0.1667, 0.1767], ["Ga", 0.0, 0.5, 0.2177], ["Ga", 0.1667, 0.8333, 0.2177], ["Ga", 0.0, 0.0, 0.2177], ["Ga", 0.1667, 0.3333, 0.2177], ["Ga", 0.3333, 0.6667, 0.2177], ["Ga", 0.3333, 0.1667, 0.2177], ["Ga", 0.5, 0.5, 0.2177], ["Ga", 0.6667, 0.8333, 0.2177], ["Ga", 0.5, 0.0, 0.2177], ["Ga", 0.6667, 0.3333, 0.2177], ["Ga", 0.8333, 0.6667, 0.2177], ["Ga", 0.8333, 0.1667, 0.2177], ["N", 0.1667, 0.6667, 0.2311], ["N", 0.3333, 1.0, 0.2311], ["N", 0.1667, 0.1667, 0.2311], ["N", 0.3333, 0.5, 0.2311], ["N", 0.5, 0.8333, 0.2311], ["N", 0.5, 0.3333, 0.2311], ["N", 0.6667, 0.6667, 0.2311], ["N", 0.8333, 1.0, 0.2311], ["N", 0.6667, 0.1667, 0.2311], ["N", 0.8333, 0.5, 0.2311], ["N", 0.0, 0.8333, 0.2311], ["N", 1.0, 0.3333, 0.2311], ["H", 0.3333, 1.0, 0.2525], ["H", 0.1667, 0.1667, 0.2525], ["H", 0.3333, 0.5, 0.2525], ["H", 0.5, 0.8333, 0.2525], ["H", 0.6667, 0.6667, 0.2525], ["H", 0.6667, 0.1667, 0.2525], ["H", 0.8333, 0.5, 0.2525], ["H", 0.0, 0.8333, 0.2525], ["H", 1.0, 0.3333, 0.2525], ["O", 0.1583, 0.3259, 0.9629], ["O", 0.1202, 0.2088, 0.8507], ["Nb", 0.7364, 0.1129, 0.8369], ["O", 0.291, 0.1484, 0.7372], ["O", 0.653, 0.9592, 0.7499], ["O", 0.606, 0.2243, 0.9113], ["O", 0.1825, 0.8813, 0.9592], ["O", 0.8668, 0.2002, 0.9621], ["Nb", 0.5104, 0.309, 0.9386], ["O", 0.668, 0.4543, 0.6775], ["O", 0.8844, 0.8786, 0.6792], ["O", 0.6102, 0.697, 0.7863], ["O", 0.39, 0.9083, 0.6816], ["Nb", 0.3146, 0.0004, 0.7025], ["O", 0.2606, 0.1759, 0.8013], ["O", 0.6, 0.727, 0.7251], ["O", 0.4995, 0.9919, 0.6269], ["O", 0.6937, 0.122, 0.7982], ["O", 0.3389, 0.1772, 0.9633], ["O", 0.5548, 0.0009, 0.9591], ["O", 0.8512, 0.8579, 0.8625], ["O", 0.098, 0.9752, 0.8461], ["O", 0.6449, 0.2916, 0.9613], ["Nb", 0.7026, 0.8153, 0.7547], ["Hf", 0.0389, 0.3173, 0.875], ["O", 0.434, 0.0684, 0.7803], ["O", 0.8762, 0.8547, 0.7423], ["O", 0.8546, 0.3875, 0.6796], ["O", 0.7199, 0.7614, 0.9068], ["O", 0.1655, 0.8894, 0.733], ["Nb", 0.3087, 0.2521, 0.8393], ["O", 0.8989, 0.291, 0.9112], ["O", 0.3636, 0.1366, 0.8561], ["Hf", 0.3653, 0.5522, 0.8832], ["O", 0.895, 0.2839, 0.844], ["O", 0.5778, 0.4106, 0.7317], ["O", 0.3338, 0.717, 0.9613], ["O", 0.847, 0.1525, 0.6296], ["O", 0.1451, 0.3499, 0.6272], ["Hf", 0.4803, 0.3533, 0.6499], ["O", 0.16, 0.8468, 0.625], ["O", 0.6024, 0.466, 0.9156], ["O", 0.3895, 0.4098, 0.6834], ["O", 0.0844, 0.953, 0.905], ["Nb", 0.6827, 0.8694, 0.878], ["O", 0.5617, 0.6538, 0.8539], ["Nb", 0.9491, 0.8667, 0.8202], ["O", 0.4558, 0.6068, 0.9247], ["Nb", 0.6073, 0.603, 0.8207], ["O", 0.3923, 0.936, 0.9045], ["O", 0.8802, 0.6043, 0.7273], ["O", 0.4508, 0.7093, 0.6781], ["O", 0.9538, 0.4644, 0.628], ["O", 0.1441, 0.9311, 0.6823], ["O", 0.6644, 0.3701, 0.6278], ["Hf", 0.0134, 0.8399, 0.647], ["O", 0.6726, 0.9787, 0.9122], ["O", 0.9575, 0.9688, 0.6273], ["O", 0.8476, 0.0714, 0.8709], ["O", 0.8779, 0.9682, 0.8085], ["Hf", 0.2431, 0.0373, 0.7731], ["O", 0.6018, 0.1231, 0.8589], ["O", 0.0669, 0.1822, 0.9016], ["O", 0.6424, 0.9127, 0.8415], ["O", 0.8562, 0.6621, 0.626], ["O", 0.0232, 0.4939, 0.9611], ["Nb", 0.4579, 0.0983, 0.8868], ["O", 0.4111, 0.1866, 0.6895], ["Hf", 0.7526, 0.4217, 0.7137], ["O", 0.3538, 0.1951, 0.6273], ["O", 0.3589, 0.1676, 0.9135], ["Hf", 0.9765, 0.7981, 0.7122], ["Hf", 0.5058, 0.8553, 0.7113], ["O", 0.7969, 0.664, 0.8214], ["Nb", 0.0516, 0.3711, 0.9402], ["O", 0.1353, 0.4632, 0.6826], ["Hf", 0.3112, 0.5419, 0.7003], ["Nb", 0.8335, 0.9988, 0.6581], ["Nb", 0.4929, 0.8423, 0.6458], ["Hf", 0.4795, 0.8085, 0.9337], ["O", 0.2, 0.4908, 0.8594], ["O", 0.5123, 0.4572, 0.9632], ["O", 0.4693, 0.0089, 0.7296], ["Nb", 0.1775, 0.0215, 0.9401], ["O", 0.0414, 0.0249, 0.961], ["O", 0.6594, 0.8568, 0.6279], ["O", 0.3394, 0.6985, 0.7259], ["O", 0.3746, 0.3866, 0.8689], ["O", 0.3603, 0.6993, 0.625], ["Hf", 0.0069, 0.3357, 0.6534], ["Nb", 0.8258, 0.5014, 0.6513], ["O", 0.0734, 0.8812, 0.7916], ["O", 0.3159, 0.4219, 0.7335], ["Nb", 0.3982, 0.3278, 0.7191], ["O", 0.6207, 0.7827, 0.9604], ["O", 0.9564, 0.1582, 0.6765], ["Nb", 0.6438, 0.6377, 0.9366], ["O", 0.4795, 0.7701, 0.8877], ["O", 0.792, 0.6669, 0.9606], ["O", 0.708, 0.2637, 0.7437], ["O", 0.4997, 0.5012, 0.6265], ["Hf", 0.7166, 0.1509, 0.9338], ["O", 0.4842, 0.4145, 0.8193], ["Nb", 0.0164, 0.028, 0.8764], ["O", 0.9451, 0.6712, 0.6748], ["O", 0.1775, 0.4598, 0.9105], ["O", 0.6633, 0.9558, 0.6775], ["Nb", 0.5987, 0.1005, 0.7625]]}, "definitions": "The barrier for holes is the channel's valence edge less the insulator's, and that for electrons is the insulator's conduction edge less the channel's. By our own rule, the glass's valence edge passes over one filled level for every 20 anions, which in oxides usually puts it 0.2 to 0.7 eV under the highest, and with nitrogen can put it further. Its conduction edge passes over up to as many empty levels that are spread over fewer than ten atoms.", "run_times": ["r²SCAN and HSE06 on the channel's crystal (4 atoms): 11 s on 16 vCPUs (Intel Xeon).", "melt, quench and vibrations of the glass with PET-MAD, 6 runs (99 atoms): 2,102 to 2,988 s each on 4 vCPUs (AMD EPYC).", "r²SCAN relaxation of the glass in the DFT code, 6 runs (99 atoms): 211 to 707 s each on 16 vCPUs (AMD EPYC, Intel Xeon).", "levels of the glass in the DFT code, once with HSE06 and twice with dielectric-dependent PBE0, 6 runs (99 atoms): 361 to 695 s each on 16 vCPUs (AMD EPYC, Intel Xeon).", "melt and quench of the insulator on the channel with PET-MAD, 10 runs (276 atoms): 835 to 1,958 s each on 16 vCPUs (AMD EPYC, Intel Xeon).", "r²SCAN relaxation of the stack in the DFT code, 10 runs (366 atoms): 348 to 1,530 s each on 16 vCPUs (AMD EPYC, Intel Xeon)."]}